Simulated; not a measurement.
{"formula": "La3IrGe3", "space_group": "C2/m", "property": "plasma frequency and Fermi velocity", "method": {"name": "r²SCAN", "program": "The DFT code and BoltzTraP2 26.3.1", "known_error": "In our tests on 28 metals, its plasma frequencies missed the measured ones by 13% in the median and were mostly too high, most of all in the magnets Fe and FeSn, at 1.7 and 2.6 times the measured."}, "notes": ["BoltzTraP2 interpolated the bands from 4075 irreducible k-points. The sums over the Fermi surface are at 300 K, without spin–orbit coupling. The plasma frequency is Drude's, unscreened. All electrons are taken to have one mean free path λ, which isn't calculated. Correlations that make electrons heavier are left out.", "These are the figures of the magnetic order that is given, and can change much with that order.", "The remaining notes are on the crystal's structure and ground state.", "r²SCAN can give a metal moments that are too large, or that the real one lacks, and can choose the wrong order."], "caution": "The crystal's structure or ground state is in some doubt; see the notes after the results.", "structure": {"cell": {"a": 11.35, "b": 4.436, "c": 14.606, "beta": 109.5}, "sites": [["La", "4i", 0.0297, 0, 0.3862], ["La", "4i", 0.1077, 0, 0.9224], ["La", "4i", 0.2447, 0, 0.2343], ["Ir", "4i", 0.2538, 0, 0.6156], ["Ge", "4i", 0.3332, 0, 0.4617], ["Ge", "4i", 0.3968, 0, 0.925], ["Ge", "4i", 0.458, 0, 0.7654]], "relaxed_in": "r²SCAN", "starting_structure": "a calculated one from the Alexandria database"}, "values": {"plasma_frequency_eV": 2.09, "rms_fermi_velocity_1e5_m_per_s": 2.45, "resistivity_times_mean_free_path_1e-16_ohm_m2": 33.0, "lowest_plasma_frequency_eV": 1.58, "highest_plasma_frequency_eV": 2.47, "resistivity_times_mean_free_path_along_best_axis_1e-16_ohm_m2": 26.8, "resistivity_times_mean_free_path_along_worst_axis_1e-16_ohm_m2": 47.1, "spin_polarisation_of_current_percent": 18}, "ground_state": {"method": "r²SCAN", "program": "dft", "energy_above_hull_meV_per_atom": 30, "magnetic_order": "ferromagnetic", "kind_of_order_is_decided_in_this_method": false}, "notes_on_the_results": {"notes": ["The plasma frequency is 2.47 eV along b, 2.11 at 9° from the normal to the ab plane and 1.58 at 9° from a, with a root mean square of 2.09.", "The resistivity times λ is 26.8 × 10⁻¹⁶ Ω m² along b, 30.9 at 6° from the normal to the ab plane and 47.1 at 6° from a, with a harmonic mean of 33.0.", "The mean plasma frequency is 1.60 eV for the majority spin and 1.34 eV for the minority spin, which add in squares. In these sums the two spins have 0.36 and 0.33 states per eV and atom, with root-mean-square velocities of 2.58 and 2.28 × 10⁵ m/s. With one relaxation time, the current's spin polarisation is 18%, in favour of the majority spin.", "The remaining notes are on the crystal's structure and ground state.", "The magnetic order is undecided, since the lowest states are too close to rank with confidence."]}, "run_times": {"this_property": ["r²SCAN single point with band energies, 15 runs (14 atoms, 384 k-points, spin-polarised): from 90 s (bands at 82 k-points) to 2.9 min (bands at 320 k-points) on 16 vCPUs (AMD EPYC), summing to 36 min.", "BoltzTraP2, band interpolation and Boltzmann transport, 4 runs (14 atoms): from 4 s (15 bands, 82 irreducible k-points) to 8 s (16 bands, 1,256 irreducible k-points) on 4 vCPUs (AMD EPYC), summing to 21 s.", "BoltzTraP2, band interpolation and Boltzmann transport (14 atoms, 15 bands, 4,075 irreducible k-points): 41 s on 32 vCPUs (Intel Xeon).", "Together these used 9.9 vCPU-hours."]}}